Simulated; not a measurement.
{"formula": "Al5P3S3", "space_group": "Pmm2", "property": "lattice thermal conductivity", "of": {"temperature_K": 300}, "method": {"name": "the phonons' Boltzmann equation with three-phonon, four-phonon and isotope scattering, and wave-like tunnelling between branches, on forces from r²SCAN", "program": "The DFT code, phono3py 4.13 and FourPhonon 1.3, with our own scripts for the force constants", "known_error": "In our test of r²SCAN near 300 K on 44 crystals that are bonded in three dimensions, it lay typically 13% above single crystals' measured values and 50% above polycrystals', and one in ten was off by a factor of 2."}, "notes": ["The conductivity is a mean over directions, for the perfect lattice as it is at 0 K, whether or not that survives to this temperature.", "The force constants were fitted to the forces in 128 randomly displaced supercells, with Born charges found by perturbation theory with r²SCAN.", "The strongest bonds set the cubic forces' share, which says little of a loosely held atom.", "The carriers' medians are weighted by the heat that each mode carries, and that of the free path needn't be the product of the other two. These medians follow whichever modes still carry the heat, so more scattering can raise them.", "The carriers' speed along a direction is only its part that way, and the figures that name no direction are of the mean.", "Branches are counted from the lowest at each wavevector.", "The phonons' mesh has 825 wavevectors, and a listed mode's share of the heat is that of all its equivalent wavevectors together. The modes nearest Γ also stand for the longer waves that the mesh misses, so their shares, and those of the lowest frequencies, depend on the mesh.", "The grains' walls are taken to scatter every phonon. The values by axis within one grain include tunnelling.", "The crystal is taken as perfectly ordered, and any mixing of its elements on one kind of site, as in a solid solution, would usually lower the conductivity, and greatly if their masses differ widely.", "An element's sites are numbered in the order in which the structure lists them.", "Wavevectors q are in the reciprocal axes of the conventional cell.", "The remaining notes are on the crystal's structure and ground state.", "The gap in r²SCAN is typically 20 to 30% too narrow, by our tests."], "structure": {"cell": {"a": 3.793, "b": 11.369, "c": 5.44}, "sites": [["Al", "1a", 0, 0, 0], ["Al", "2g", 0, 0.3432, 0.0155], ["Al", "2h", 0.5, 0.171, 0.5041], ["P", "1c", 0.5, 0, 0.2571], ["P", "2g", 0, 0.1739, 0.7588], ["S", "1b", 0, 0.5, 0.7837], ["S", "2h", 0.5, 0.336, 0.2645]], "relaxed_in": "r²SCAN", "starting_structure": "a calculated one from the Alexandria database"}, "values": {"conductivity_W_per_m_K": 26, "conductivity_by_axis_W_per_m_K": {"a": 40, "b": 16, "c": 24}, "isotopically_pure_conductivity_W_per_m_K": 27, "conductivity_in_100_nm_grains_W_per_m_K": 12, "conductivity_by_axis_within_one_100_nm_grain_W_per_m_K": {"a": 20, "b": 6.5, "c": 9.9}, "frequency_below_which_heat_is_carried_in_100_nm_grains_cm-1": {"50%": 116, "90%": 229}, "percent_of_heat_by_the_lowest_three_branches_in_100_nm_grains": 44, "lattice_thermal_diffusivity_mm2_per_s": 16, "isochoric_heat_capacity_MJ_per_m3_K": 1.61, "heat_carriers": {"median_free_path_nm": 150, "median_speed_km_per_s": 3.3, "median_lifetime_ps": 41, "percent_of_heat_capacity_that_carries_half_the_heat": 1.6}, "heat_carriers_along_the_best_direction": {"median_speed_km_per_s": 2.8, "median_lifetime_ps": 30, "percent_of_heat_capacity_that_carries_half_the_heat": 1.7}, "heat_carriers_along_the_worst_direction": {"median_speed_km_per_s": 2.1, "median_lifetime_ps": 55, "percent_of_heat_capacity_that_carries_half_the_heat": 0.55}, "frequency_below_which_heat_is_carried_cm-1": {"50%": 76, "90%": 182}, "percent_of_heat_by_frequency_cm-1": {"0 to 50": 26, "50 to 75": 23, "75 to 100": 16, "100 to 125": 10, "125 to 150": 7, "150 to 175": 6, "175 to 200": 4, "200 to 225": 2, "225 to 250": 1, "over 250": 4}, "percent_of_heat_by_branch": {"1": 25, "2": 23, "3": 18, "4": 7, "5": 3, "6": 3, "7 to 33": 22}, "modes_that_carry_the_most_heat": [{"branch": 3, "at": "q = (1/15, 1/5, 1/11)", "equivalent_wavevectors": 8, "frequency_cm-1": 65, "speed_km_per_s": 6.1, "lifetime_ps": 59, "percent_of_heat": 2.0}, {"branch": 3, "at": "q = (0, 0, 1/11)", "equivalent_wavevectors": 2, "frequency_cm-1": 35, "speed_km_per_s": 6.1, "lifetime_ps": 160, "percent_of_heat": 1.8}, {"branch": 1, "at": "q = (1/15, 1/5, 1/11)", "equivalent_wavevectors": 8, "frequency_cm-1": 32, "speed_km_per_s": 3.4, "lifetime_ps": 150, "percent_of_heat": 1.6}, {"branch": 3, "at": "q = (0, 1/5, 0)", "equivalent_wavevectors": 2, "frequency_cm-1": 41, "speed_km_per_s": 6.6, "lifetime_ps": 120, "percent_of_heat": 1.6}, {"branch": 3, "at": "q = (1/15, 0, 0)", "equivalent_wavevectors": 2, "frequency_cm-1": 45, "speed_km_per_s": 7.2, "lifetime_ps": 96, "percent_of_heat": 1.6}, {"branch": 1, "at": "q = (1/15, 1/5, 0)", "equivalent_wavevectors": 4, "frequency_cm-1": 31, "speed_km_per_s": 4.0, "lifetime_ps": 170, "percent_of_heat": 1.5}, {"branch": 3, "at": "q = (1/15, 1/5, 0)", "equivalent_wavevectors": 4, "frequency_cm-1": 52, "speed_km_per_s": 6.1, "lifetime_ps": 73, "percent_of_heat": 1.5}, {"branch": 3, "at": "q = (1/15, 0, 1/11)", "equivalent_wavevectors": 4, "frequency_cm-1": 60, "speed_km_per_s": 6.8, "lifetime_ps": 60, "percent_of_heat": 1.5}], "heat_capacity_weighted_anharmonic_linewidth_percent_of_frequency": 0.53, "cubic_forces_at_classical_thermal_displacements_percent_of_harmonic": 16, "four_phonon_percent_of_heat_carrying_phonons_scattering": 11, "tunnelling_percent_of_conductivity": 0}, "ground_state": {"method": "r²SCAN", "program": "dft", "energy_above_hull_meV_per_atom": 11, "magnetic_order": "none"}, "notes_on_the_results": {"notes": ["The conductivity would be 15% higher without four-phonon scattering, and 2% lower in the relaxation-time approximation.", "Our own correction for the longest sound waves, which phono3py's mesh samples poorly, gives 10% of the conductivity.", "By the fitted force constants, the lowest optical mode at Γ is 77 cm⁻¹, moving the atoms mostly along a, with 46% of its kinetic energy on Al (29% on Al2 and 17% on Al3), 34% on S (34% on S2) and 20% on P (20% on P2); and the lowest mode of the waves that double the cell, at q = (0, 1/2, 0), is 31 cm⁻¹, moving the atoms mostly along a, with 46% of its kinetic energy on Al (20% on Al3 and 14% on Al2), 37% on P (24% on P2 and 13% on P1) and 17% on S (17% on S2). Under 40 cm⁻¹ the fit can be off by tens of cm⁻¹, and can hide a weak instability. A mode can be low because its atoms are heavy, so these shares needn't show which atom is held most loosely.", "A separate calculation of its harmonic spectrum, by frozen waves, found no imaginary mode at its own wavevectors."]}, "run_times": {"this_property": ["Drawing of randomly displaced supercells: 1 s on 4 vCPUs (AMD EPYC).", "r²SCAN single point, 102 runs: from 5 s (44 atoms, 10 k-points) to 12 s (55 atoms, 2×2×2 k-mesh) on 16 vCPUs (AMD EPYC), summing to 14 min.", "r²SCAN single point, 30 runs (33 atoms): from 10 s to 17 s (both of those: 12 k-points) on 4 vCPUs (AMD EPYC), summing to 7.2 min.", "r²SCAN DFPT permittivity and Born charges with their ground state (11 atoms, 64 k-points, further k-points of its own for the field's response): 18 s on 16 vCPUs (AMD EPYC).", "phono3py and FourPhonon, phonon Boltzmann transport with three-phonon scattering and randomly sampled four-phonon processes, after a fit of force constants to given forces (11 atoms, 825 three-phonon q-points): 3.0 min on 16 vCPUs (Intel Xeon).", "Together these used 5.0 vCPU-hours."]}}